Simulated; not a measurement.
{"pair": "H–W", "atomic_numbers": [1, 74], "series": ["Short-range repulsion between H and another atom", "Short-range repulsion between W and another atom"], "about": "The energy of two neutral atoms as they're pushed together, over that of the separate atoms in the same method. It sets how an ion scatters and slows in plasma etching, sputtering and implantation. Each value is that of the lowest electronic state found with the nuclei at rest. A real collision can be too fast to stay in that state, and can eject electrons, and in a solid the neighbours change the last few eV.", "method": "All-electron calculations in PySCF, spin-unrestricted, with scalar relativity (spin-free X2C), Gaussian nuclei, density fitting and no spin–orbit coupling. The basis is Dyall's uncontracted all-electron triple-zeta one, to which we added even-tempered diffuse functions, and d and f functions in its gaps. It has no counterpoise correction. Of the functionals, r²SCAN is the main one, and only ωB97M-V has a term for dispersion.", "search": "At each distance r²SCAN searched the spins and the numbers of filled σ, π, δ and φ orbitals, in the like double-zeta basis, with real orbitals and the symmetry C2v. It moved one electron at a time, tried the neighbouring distances' configurations and orbitals, and tried opposite spins on the two atoms. The other methods ranked up to twelve of its configurations within 2 eV of its lowest, in that basis. Its own lowest few and each of theirs were then run in the triple-zeta basis, where each method gives its lowest. They all start from r²SCAN's orbitals, so they can miss a state that it puts higher or lacks, as where Hartree–Fock would part the two spins further, or slide into another of the same symmetry. No solution's stability was tested, so one may be a saddle point, and too high. For each free atom, up to eight within 2 eV were run in every method. A d-block atom was also run from every high-spin filling of its s and d orbitals, and of their hybrids. Under about 100 eV, Hartree–Fock then made a like search of its own for the pair, and gives the lower of its two results. MP2 and CCSD(T) weren't run on that search's states.", "correlated_methods": "CCSD(T) is unrestricted MP2 in the triple-zeta basis, plus the difference between CCSD(T) and MP2 in the double-zeta one, without its highest empty orbitals. For the pair it's the lowest over the configurations that are lowest in r²SCAN, ωB97M-V or MP2. A run with an amplitude over 0.6 has broken down, and isn't counted, for the pair or for an atom. CCSD(T) also needs the same Hartree–Fock determinant in both bases. So under 100 eV it isn't given where a jump in the difference between their MP2 correlation energies suggests otherwise, as at about 0.2% of points. MP2 and CCSD(T) correlate the outer 29 of the 75 electrons, and are given only at distances where a gap still lies between those and the rest. In MP2 tests of four heavy pairs that freeze shallow shells, that raised the repulsion by up to 4% at 20 to 110 eV, and by up to 16% at a few eV.", "formulas": "ZBL, Kr–C and Molière aren't calculations of this pair. They're the general screened Coulomb formulas that simulators of sputtering and implantation use, with the last two on Firsov's screening length, as in SDTrimSP's manual (Mutzke et al., report IPP 2019-02).", "numerical_checks": "A sample of 89 pairs was searched again, about twice as widely. Atoms with open d shells are the hardest to search, and there is one such atom in 39 of those pairs, and two in 14. Of the sample's 1845 distances, the second search was over 0.05 eV lower at 5 (at worst by 0.08 eV, for Mg–La at 2.2 Å, or 4% of its energy of 2.11 eV), and the first at 4 (at worst by 0.12 eV, for Br–Zr at 2 Å, or 7.1% of its energy of -1.67 eV). At 24 test geometries of 12 pairs, a much finer grid, exact integrals on the same density, and dropping fewer nearly dependent functions each moved r²SCAN's repulsion by at most 0.004 eV, and at most 0.7%.", "lab_check": "This sort of pair hasn't been checked against measurements, which we have only for pairs of noble gases. Pairs of noble gases missed our check against 26 curves of 14 pairs, which were fitted to the scattering of fast beams between 1954 and 1974, and mostly come from one review (Leonas, Sov. Phys. Usp. 15, 266 (1973)). At the middles of those curves, from 0.4 to 78 eV, r²SCAN's closest approach is off by a mean 5.4% (the mark was 5%, the signed mean is +3.7% and the worst 13%), CCSD(T)'s by 5.4% and the ZBL formula's by 9.7%. In its changes between pairs, of a mean 0.61 Å, r²SCAN is off by 21% (the mark was a third), with the right sign in 219 of the 222 over 0.1 Å.", "doubts": ["All the methods lack spin–orbit coupling, which is strong in W. In rough tests of six pairs with W, Pt, Pb or Bi (smeared r²SCAN without spin, in the double-zeta basis), it raised the repulsion by 8 to 48% at 2 to 5 eV, and moved it by up to 5% near 35 eV, and by at most 0.6% over 200 eV. So the last few eV are probably too low, and the free atom's spin needn't be the real one's.", "Some of these results are doubtful; see the notes after them."], "free_atoms_in_r²SCAN": {"H": {"spin": 1, "highest_filled_level_eV": -8.03}, "W": {"spin": 6, "highest_filled_level_eV": -4.3}}, "energies_eV": [{"distance_Å": 0.07, "r²SCAN": 8087.5, "LDA": 8086.9, "PBE0": 8086.8, "ωB97M-V": 8086.5, "Hartree–Fock": 8086.9, "MP2": 8085.9, "CCSD(T)": 8085.5, "ZBL": 8889.1, "Kr–C": 8500.2, "Molière": 8102.2}, {"distance_Å": 0.1, "r²SCAN": 4609.2, "LDA": 4608.5, "PBE0": 4608.5, "ωB97M-V": 4608.1, "Hartree–Fock": 4608.4, "MP2": 4607.5, "CCSD(T)": 4607.1, "ZBL": 5171.6, "Kr–C": 4850.4, "Molière": 4638.4}, {"distance_Å": 0.125, "r²SCAN": 3159.6, "LDA": 3158.7, "PBE0": 3159.0, "ωB97M-V": 3158.5, "Hartree–Fock": 3158.9, "MP2": 3158.0, "CCSD(T)": 3157.6, "ZBL": 3588.0, "Kr–C": 3322.2, "Molière": 3182.6}, {"distance_Å": 0.15, "r²SCAN": 2267.2, "LDA": 2266.3, "PBE0": 2266.6, "ωB97M-V": 2266.2, "Hartree–Fock": 2266.4, "MP2": 2265.5, "CCSD(T)": 2265.1, "ZBL": 2613.1, "Kr–C": 2395.9, "Molière": 2299.9}, {"distance_Å": 0.2, "r²SCAN": 1263.1, "LDA": 1262.8, "PBE0": 1262.8, "ωB97M-V": 1262.3, "Hartree–Fock": 1262.3, "MP2": 1261.3, "CCSD(T)": 1260.9, "ZBL": 1522.2, "Kr–C": 1378.7, "Molière": 1335.2}, {"distance_Å": 0.25, "r²SCAN": 765.1, "LDA": 765.0, "PBE0": 764.9, "ωB97M-V": 764.4, "Hartree–Fock": 764.5, "MP2": 763.2, "CCSD(T)": 762.9, "ZBL": 962.0, "Kr–C": 865.5, "Molière": 853.7}, {"distance_Å": 0.3, "r²SCAN": 498.2, "LDA": 497.9, "PBE0": 498.1, "ωB97M-V": 497.6, "Hartree–Fock": 498.0, "MP2": 496.4, "CCSD(T)": 496.2, "ZBL": 641.8, "Kr–C": 574.8, "Molière": 582.6}, {"distance_Å": 0.35, "r²SCAN": 342.2, "LDA": 341.6, "PBE0": 342.1, "ωB97M-V": 341.6, "Hartree–Fock": 342.5, "MP2": 340.6, "CCSD(T)": 340.5, "ZBL": 445.6, "Kr–C": 397.2, "Molière": 416.3}, {"distance_Å": 0.4, "r²SCAN": 243.2, "LDA": 242.5, "PBE0": 243.1, "ωB97M-V": 242.8, "Hartree–Fock": 244.1, "MP2": 241.9, "CCSD(T)": 241.9, "ZBL": 319.2, "Kr–C": 282.9, "Molière": 307.4}, {"distance_Å": 0.45, "r²SCAN": 176.5, "LDA": 175.9, "PBE0": 176.5, "ωB97M-V": 176.4, "Hartree–Fock": 177.9, "MP2": 175.6, "CCSD(T)": 175.7, "ZBL": 234.4, "Kr–C": 206.3, "Molière": 232.6}, {"distance_Å": 0.5, "r²SCAN": 130.0, "LDA": 129.4, "PBE0": 130.1, "ωB97M-V": 129.8, "Hartree–Fock": 131.6, "MP2": 129.2, "CCSD(T)": 129.3, "ZBL": 175.8, "Kr–C": 153.4, "Molière": 179.2}, {"distance_Å": 0.6, "r²SCAN": 72.94, "LDA": 72.38, "PBE0": 73.1, "ωB97M-V": 72.62, "Hartree–Fock": 74.61, "MP2": 72.38, "CCSD(T)": 72.27, "ZBL": 103.9, "Kr–C": 89.04, "Molière": 110.5}, {"distance_Å": 0.7, "r²SCAN": 42.31, "LDA": 41.73, "PBE0": 42.48, "ωB97M-V": 41.98, "Hartree–Fock": 44.04, "MP2": 41.88, "CCSD(T)": 41.76, "ZBL": 64.64, "Kr–C": 54.32, "Molière": 70.58}, {"distance_Å": 0.8, "r²SCAN": 24.86, "LDA": 24.33, "PBE0": 25.04, "ωB97M-V": 24.61, "Hartree–Fock": 26.66, "MP2": 24.63, "CCSD(T)": 24.49, "ZBL": 41.77, "Kr–C": 34.43, "Molière": 46.15}, {"distance_Å": 0.9, "r²SCAN": 14.37, "LDA": 13.88, "PBE0": 14.54, "ωB97M-V": 14.24, "Hartree–Fock": 16.21, "MP2": 14.23, "CCSD(T)": 14.18, "ZBL": 27.8, "Kr–C": 22.49, "Molière": 30.69}, {"distance_Å": 1.0, "r²SCAN": 7.801, "LDA": 7.292, "PBE0": 7.955, "ωB97M-V": 7.799, "Hartree–Fock": 9.609, "MP2": 7.721, "CCSD(T)": 7.769, "ZBL": 18.94, "Kr–C": 15.03, "Molière": 20.67}, {"distance_Å": 1.1, "r²SCAN": 3.587, "LDA": 3.07, "PBE0": 3.722, "ωB97M-V": 3.688, "Hartree–Fock": 5.321, "MP2": 3.568, "CCSD(T)": 3.585, "ZBL": 13.16, "Kr–C": 10.23, "Molière": 14.07}, {"distance_Å": 1.2, "r²SCAN": 0.869, "LDA": 0.355, "PBE0": 0.986, "ωB97M-V": 0.94, "Hartree–Fock": 2.501, "MP2": 0.908, "CCSD(T)": 0.862, "ZBL": 9.296, "Kr–C": 7.063, "Molière": 9.658}, {"distance_Å": 1.3, "r²SCAN": -0.859, "LDA": -1.365, "PBE0": -0.757, "ωB97M-V": -0.82, "Hartree–Fock": 0.66, "MP2": -0.77, "CCSD(T)": -0.877, "ZBL": 6.662, "Kr–C": 4.932, "Molière": 6.675}, {"distance_Å": 1.4, "r²SCAN": -1.916, "LDA": -2.414, "PBE0": -1.829, "ωB97M-V": -1.909, "Hartree–Fock": -0.509, "MP2": -1.787, "CCSD(T)": -1.949, "ZBL": 4.838, "Kr–C": 3.475, "Molière": 4.641}], "closest_approach": {"about": "The turning point of a head-on collision with that energy in the centre-of-mass frame, by interpolating each method's energies.", "values": [{"energy_eV": 1, "distance_Å": {"r²SCAN": 1.194, "LDA": 1.172, "PBE0": 1.199, "ωB97M-V": 1.197, "Hartree–Fock": 1.278, "MP2": 1.196, "CCSD(T)": 1.194, "ZBL": 1.954, "Kr–C": 1.772, "Molière": 1.837}, "formulas'_errors_in_%_of_r²SCAN's_distance": {"ZBL": 63.6, "Kr–C": 48.4, "Molière": 53.8}, "of_the_methods_but_Hartree–Fock": {"spread_in_%_of_r²SCAN's_distance": 2.3, "against_ZBL": "all stop the atoms closer together"}}, {"energy_eV": 3, "distance_Å": {"r²SCAN": 1.118, "LDA": 1.102, "PBE0": 1.122, "ωB97M-V": 1.121, "Hartree–Fock": 1.179, "MP2": 1.118, "CCSD(T)": 1.118, "ZBL": 1.557, "Kr–C": 1.443, "Molière": 1.522}, "formulas'_errors_in_%_of_r²SCAN's_distance": {"ZBL": 39.2, "Kr–C": 29.0, "Molière": 36.1}, "of_the_methods_but_Hartree–Fock": {"spread_in_%_of_r²SCAN's_distance": 1.8, "against_ZBL": "all stop the atoms closer together"}}, {"energy_eV": 10, "distance_Å": {"r²SCAN": 0.961, "LDA": 0.953, "PBE0": 0.964, "ωB97M-V": 0.96, "Hartree–Fock": 0.993, "MP2": 0.96, "CCSD(T)": 0.96, "ZBL": 1.179, "Kr–C": 1.106, "Molière": 1.191}, "formulas'_errors_in_%_of_r²SCAN's_distance": {"ZBL": 22.6, "Kr–C": 15.1, "Molière": 23.9}, "of_the_methods_but_Hartree–Fock": {"spread_in_%_of_r²SCAN's_distance": 1.1, "against_ZBL": "all stop the atoms closer together"}}, {"energy_eV": 30, "distance_Å": {"r²SCAN": 0.765, "LDA": 0.761, "PBE0": 0.766, "ωB97M-V": 0.763, "Hartree–Fock": 0.776, "MP2": 0.763, "CCSD(T)": 0.762, "ZBL": 0.881, "Kr–C": 0.832, "Molière": 0.906}, "formulas'_errors_in_%_of_r²SCAN's_distance": {"ZBL": 15.2, "Kr–C": 8.8, "Molière": 18.4}, "of_the_methods_but_Hartree–Fock": {"spread_in_%_of_r²SCAN's_distance": 0.6, "against_ZBL": "all stop the atoms closer together"}}, {"energy_eV": 100, "distance_Å": {"r²SCAN": 0.544, "LDA": 0.543, "PBE0": 0.545, "ωB97M-V": 0.544, "Hartree–Fock": 0.547, "MP2": 0.543, "CCSD(T)": 0.543, "ZBL": 0.608, "Kr–C": 0.578, "Molière": 0.622}, "formulas'_errors_in_%_of_r²SCAN's_distance": {"ZBL": 11.6, "Kr–C": 6.1, "Molière": 14.2}, "of_the_methods_but_Hartree–Fock": {"spread_in_%_of_r²SCAN's_distance": 0.3, "against_ZBL": "all stop the atoms closer together"}}, {"energy_eV": 300, "distance_Å": {"r²SCAN": 0.3688, "LDA": 0.3685, "PBE0": 0.3687, "ωB97M-V": 0.3686, "Hartree–Fock": 0.3691, "MP2": 0.3681, "CCSD(T)": 0.368, "ZBL": 0.4098, "Kr–C": 0.3911, "Molière": 0.4042}, "formulas'_errors_in_%_of_r²SCAN's_distance": {"ZBL": 11.1, "Kr–C": 6.0, "Molière": 9.6}, "of_the_methods_but_Hartree–Fock": {"spread_in_%_of_r²SCAN's_distance": 0.2, "against_ZBL": "all stop the atoms closer together"}}, {"energy_eV": 1000, "distance_Å": {"r²SCAN": 0.2224, "LDA": 0.2223, "PBE0": 0.2223, "ωB97M-V": 0.2223, "Hartree–Fock": 0.2223, "MP2": 0.2222, "CCSD(T)": 0.2221, "ZBL": 0.2455, "Kr–C": 0.2337, "Molière": 0.2313}, "formulas'_errors_in_%_of_r²SCAN's_distance": {"ZBL": 10.4, "Kr–C": 5.1, "Molière": 4.0}, "of_the_methods_but_Hartree–Fock": {"spread_in_%_of_r²SCAN's_distance": 0.1, "against_ZBL": "all stop the atoms closer together"}}, {"energy_eV": 3000, "distance_Å": {"r²SCAN": 0.1287, "LDA": 0.1287, "PBE0": 0.1287, "ωB97M-V": 0.1287, "Hartree–Fock": 0.1287, "MP2": 0.1287, "CCSD(T)": 0.1287, "ZBL": 0.1387, "Kr–C": 0.1325, "Molière": 0.1293}, "formulas'_errors_in_%_of_r²SCAN's_distance": {"ZBL": 7.8, "Kr–C": 2.9, "Molière": 0.4}, "of_the_methods_but_Hartree–Fock": {"spread_in_%_of_r²SCAN's_distance": 0.0, "against_ZBL": "all stop the atoms closer together"}}]}, "momentum_transfer_cross_section": {"about": "The classical scattering integral of 1 − cos θ over the impact area, at that energy in the centre-of-mass frame, by our own quadrature. A calculated curve counts only where it's positive, so the pair's attraction is left out. The nuclear stopping is the energy that the moving atom loses to one at rest, integrated over the impact area, and so is that area times half its loss in a head-on collision. It's for the elements' mean masses, and leaves out electronic stopping.", "values": [{"energy_eV": 100, "area_Å²": {"r²SCAN": 1.19, "LDA": 1.18, "PBE0": 1.19, "ωB97M-V": 1.18, "Hartree–Fock": 1.21, "MP2": 1.18, "CCSD(T)": 1.18, "ZBL": 1.49, "Kr–C": 1.34, "Molière": 1.58}, "formulas'_errors_in_%_of_r²SCAN's_area": {"ZBL": 25.2, "Kr–C": 12.7, "Molière": 32.9}, "nuclear_stopping": {"H on W": {"energy_in_the_laboratory_eV": 101, "eV_Å²": {"r²SCAN": 1.3, "ZBL": 1.62}}, "W on H": {"energy_in_the_laboratory_eV": 18338, "eV_Å²": {"r²SCAN": 236.0, "ZBL": 296.0}}}}, {"energy_eV": 300, "area_Å²": {"r²SCAN": 0.582, "LDA": 0.581, "PBE0": 0.582, "ωB97M-V": 0.581, "Hartree–Fock": 0.584, "MP2": 0.579, "CCSD(T)": 0.579, "ZBL": 0.712, "Kr–C": 0.647, "Molière": 0.723}, "formulas'_errors_in_%_of_r²SCAN's_area": {"ZBL": 22.4, "Kr–C": 11.2, "Molière": 24.3}, "nuclear_stopping": {"H on W": {"energy_in_the_laboratory_eV": 302, "eV_Å²": {"r²SCAN": 1.9, "ZBL": 2.33}}, "W on H": {"energy_in_the_laboratory_eV": 55014, "eV_Å²": {"r²SCAN": 347.0, "ZBL": 425.0}}}}, {"energy_eV": 1000, "area_Å²": {"r²SCAN": 0.225, "LDA": 0.225, "PBE0": 0.225, "ωB97M-V": 0.225, "Hartree–Fock": 0.225, "MP2": 0.225, "CCSD(T)": 0.225, "ZBL": 0.277, "Kr–C": 0.252, "Molière": 0.257}, "formulas'_errors_in_%_of_r²SCAN's_area": {"ZBL": 23.0, "Kr–C": 11.8, "Molière": 14.1}, "nuclear_stopping": {"H on W": {"energy_in_the_laboratory_eV": 1005, "eV_Å²": {"r²SCAN": 2.46, "ZBL": 3.02}}, "W on H": {"energy_in_the_laboratory_eV": 183381, "eV_Å²": {"r²SCAN": 448.0, "ZBL": 551.0}}}}, {"energy_eV": 3000, "area_Å²": {"r²SCAN": 0.0834, "LDA": 0.0834, "PBE0": 0.0834, "ωB97M-V": 0.0834, "Hartree–Fock": 0.0833, "MP2": 0.0833, "CCSD(T)": 0.0833, "ZBL": 0.0992, "Kr–C": 0.09, "Molière": 0.0873}, "formulas'_errors_in_%_of_r²SCAN's_area": {"ZBL": 18.9, "Kr–C": 7.9, "Molière": 4.6}, "nuclear_stopping": {"H on W": {"energy_in_the_laboratory_eV": 3016, "eV_Å²": {"r²SCAN": 2.73, "ZBL": 3.24}}, "W on H": {"energy_in_the_laboratory_eV": 550143, "eV_Å²": {"r²SCAN": 498.0, "ZBL": 592.0}}}}]}, "electronic_states": {"about": "In r²SCAN. The screening is the energy as a share of the bare nuclei's repulsion. The spin is the excess of electrons with one spin over those with the other, or 2S. Where S² is well over S(S + 1), the determinant mixes several spin states, and its spin needn't be the true ground state's. Other methods' spins are given where their lowest configuration's differs. A dipole is positive if the second atom's end is. The next configuration's energy is over the lowest's, and is given only where one that was run lies within 1 eV. It has to differ in its numbers of σ, π, δ or φ electrons, or of doubly filled orbitals.", "values": [{"distance_Å": 0.07, "screening": 0.531, "electrons": "27 σ, 30 π, 14 δ, 4 φ", "spin": 5, "S²": 8.78, "highest_filled_level_eV": -4.77, "dipole_D": 0.22, "next_configuration_eV": 0.98, "starts_tried": 16}, {"distance_Å": 0.1, "screening": 0.433, "electrons": "27 σ, 30 π, 14 δ, 4 φ", "spin": 5, "S²": 8.79, "highest_filled_level_eV": -4.79, "dipole_D": 0.25, "next_configuration_eV": 0.98, "starts_tried": 16}, {"distance_Å": 0.125, "screening": 0.371, "electrons": "27 σ, 30 π, 14 δ, 4 φ", "spin": 5, "S²": 8.78, "highest_filled_level_eV": -4.78, "dipole_D": 0.28, "next_configuration_eV": 1.0, "starts_tried": 16}, {"distance_Å": 0.15, "screening": 0.319, "electrons": "27 σ, 30 π, 14 δ, 4 φ", "spin": 5, "S²": 8.78, "highest_filled_level_eV": -4.75, "dipole_D": 0.3, "starts_tried": 16}, {"distance_Å": 0.2, "screening": 0.237, "electrons": "27 σ, 30 π, 14 δ, 4 φ", "spin": 5, "S²": 8.78, "highest_filled_level_eV": -4.73, "dipole_D": 0.31, "starts_tried": 16}, {"distance_Å": 0.25, "screening": 0.18, "electrons": "27 σ, 30 π, 14 δ, 4 φ", "spin": 5, "S²": 8.78, "highest_filled_level_eV": -4.71, "dipole_D": 0.35, "starts_tried": 16}, {"distance_Å": 0.3, "screening": 0.14, "electrons": "27 σ, 30 π, 14 δ, 4 φ", "spin": 5, "S²": 8.78, "highest_filled_level_eV": -4.71, "dipole_D": 0.39, "starts_tried": 16}, {"distance_Å": 0.35, "screening": 0.112, "electrons": "27 σ, 30 π, 14 δ, 4 φ", "spin": 5, "S²": 8.77, "highest_filled_level_eV": -4.67, "dipole_D": 0.41, "starts_tried": 16}, {"distance_Å": 0.4, "screening": 0.0913, "electrons": "27 σ, 30 π, 14 δ, 4 φ", "spin": 5, "S²": 8.76, "highest_filled_level_eV": -4.57, "dipole_D": 0.33, "next_configuration_eV": 0.85, "starts_tried": 16}, {"distance_Å": 0.45, "screening": 0.0745, "electrons": "27 σ, 30 π, 14 δ, 4 φ", "spin": 5, "S²": 8.76, "highest_filled_level_eV": -4.3, "dipole_D": 0.12, "next_configuration_eV": 0.58, "starts_tried": 16}, {"distance_Å": 0.5, "screening": 0.061, "electrons": "27 σ, 30 π, 14 δ, 4 φ", "spin": 5, "S²": 8.76, "highest_filled_level_eV": -4.24, "dipole_D": -0.03, "spin_in_other_methods": {"ωB97M-V": 3, "CCSD(T)": 3}, "next_configuration_eV": 0.44, "starts_tried": 15}, {"distance_Å": 0.6, "screening": 0.0411, "electrons": "27 σ, 30 π, 14 δ, 4 φ", "spin": 5, "S²": 8.76, "highest_filled_level_eV": -4.12, "dipole_D": 0.09, "spin_in_other_methods": {"LDA": 3, "ωB97M-V": 3, "MP2": 3, "CCSD(T)": 3}, "next_configuration_eV": 0.3, "starts_tried": 22}, {"distance_Å": 0.7, "screening": 0.0278, "electrons": "27 σ, 30 π, 14 δ, 4 φ", "spin": 5, "S²": 8.75, "highest_filled_level_eV": -4.06, "dipole_D": 0.29, "spin_in_other_methods": {"LDA": 3, "ωB97M-V": 3, "MP2": 3, "CCSD(T)": 3}, "next_configuration_eV": 0.29, "starts_tried": 23}, {"distance_Å": 0.8, "screening": 0.0187, "electrons": "27 σ, 30 π, 14 δ, 4 φ", "spin": 5, "S²": 8.75, "highest_filled_level_eV": -4.04, "dipole_D": 0.52, "spin_in_other_methods": {"LDA": 3, "ωB97M-V": 3, "MP2": 3, "CCSD(T)": 3}, "next_configuration_eV": 0.37, "starts_tried": 22}, {"distance_Å": 0.9, "screening": 0.0121, "electrons": "27 σ, 30 π, 14 δ, 4 φ", "spin": 5, "S²": 8.75, "highest_filled_level_eV": -4.06, "dipole_D": 0.72, "spin_in_other_methods": {"ωB97M-V": 3, "CCSD(T)": 3}, "next_configuration_eV": 0.48, "starts_tried": 16}, {"distance_Å": 1.0, "screening": 0.00732, "electrons": "27 σ, 30 π, 14 δ, 4 φ", "spin": 5, "S²": 8.76, "highest_filled_level_eV": -4.1, "dipole_D": 0.9, "spin_in_other_methods": {"ωB97M-V": 3, "CCSD(T)": 3}, "next_configuration_eV": 0.6, "starts_tried": 16}, {"distance_Å": 1.1, "screening": 0.0037, "electrons": "27 σ, 30 π, 14 δ, 4 φ", "spin": 5, "S²": 8.76, "highest_filled_level_eV": -4.17, "dipole_D": 1.05, "next_configuration_eV": 0.72, "starts_tried": 16}, {"distance_Å": 1.2, "screening": 0.000978, "electrons": "27 σ, 30 π, 14 δ, 4 φ", "spin": 5, "S²": 8.76, "highest_filled_level_eV": -4.25, "dipole_D": 1.18, "next_configuration_eV": 0.83, "starts_tried": 16}, {"distance_Å": 1.3, "screening": -0.00105, "electrons": "27 σ, 30 π, 14 δ, 4 φ", "spin": 5, "S²": 8.76, "highest_filled_level_eV": -4.34, "dipole_D": 1.31, "next_configuration_eV": 0.93, "starts_tried": 16}, {"distance_Å": 1.4, "screening": -0.00252, "electrons": "27 σ, 30 π, 14 δ, 4 φ", "spin": 5, "S²": 8.76, "highest_filled_level_eV": -4.44, "dipole_D": 1.43, "starts_tried": 16}]}, "convergence_with_the_basis": [{"distance_Å": 0.125, "r²SCAN_eV": {"double_zeta": 3161.3, "triple_zeta": 3159.6, "quadruple_zeta": 3159.2}, "triple_over_quadruple_in_%": 0.0}, {"distance_Å": 0.35, "r²SCAN_eV": {"double_zeta": 342.9, "triple_zeta": 342.2, "quadruple_zeta": 342.0}, "triple_over_quadruple_in_%": 0.1}, {"distance_Å": 0.8, "r²SCAN_eV": {"double_zeta": 25.08, "triple_zeta": 24.86, "quadruple_zeta": 24.73}, "triple_over_quadruple_in_%": 0.5}, {"distance_Å": 1.1, "r²SCAN_eV": {"double_zeta": 3.69, "triple_zeta": 3.587, "quadruple_zeta": 3.562}, "triple_over_quadruple_in_%": 0.7}], "against_VASP": {"about": "How close VASP's PAW files can come. These are other runs than those above: r²SCAN without spin and with Fermi smearing of 0.3 eV, for the pair and its atoms, so that both codes treat spin and occupations alike. The values are free energies. VASP had its PBE-made files, a cubic box of 11 Å and the stated cutoff. Its error is against PySCF with all electrons, and includes those of its frozen cores, its overlapping spheres, its cutoff and its box, and that of PySCF's basis. The box's reached 3.5% in tests with Cs, at 3 eV. VASP's error is given as a percentage only where the all-electron repulsion is over 3 eV. A null is a run that didn't converge or finish, as VASP's may not where its spheres overlap far.", "values": [{"distance_Å": 0.45, "all_electrons_eV": 174.8, "VASP_eV": {"H and W at 400 eV": 95.89, "H and W_sv at 400 eV": 166.4, "H_h_GW and W_sv_GW at 900 eV": 147.7}, "error_in_%": {"H and W at 400 eV": -45.1, "H and W_sv at 400 eV": -4.8, "H_h_GW and W_sv_GW at 900 eV": -15.5}}, {"distance_Å": 0.5, "all_electrons_eV": 128.2, "VASP_eV": {"H and W at 400 eV": 76.9, "H and W_sv at 400 eV": 129.2, "H_h_GW and W_sv_GW at 900 eV": 113.4}, "error_in_%": {"H and W at 400 eV": -40.0, "H and W_sv at 400 eV": 0.8, "H_h_GW and W_sv_GW at 900 eV": -11.5}}, {"distance_Å": 0.6, "all_electrons_eV": 70.96, "VASP_eV": {"H and W at 400 eV": 49.46, "H and W_sv at 400 eV": 77.76, "H_h_GW and W_sv_GW at 900 eV": 67.12}, "error_in_%": {"H and W at 400 eV": -30.3, "H and W_sv at 400 eV": 9.6, "H_h_GW and W_sv_GW at 900 eV": -5.4}}, {"distance_Å": 0.7, "all_electrons_eV": 40.3, "VASP_eV": {"H and W at 400 eV": 31.41, "H and W_sv at 400 eV": 46.03, "H_h_GW and W_sv_GW at 900 eV": 39.6}, "error_in_%": {"H and W at 400 eV": -22.1, "H and W_sv at 400 eV": 14.2, "H_h_GW and W_sv_GW at 900 eV": -1.7}}, {"distance_Å": 0.8, "all_electrons_eV": 22.91, "VASP_eV": {"H and W at 400 eV": 19.37, "H and W_sv at 400 eV": 26.28, "H_h_GW and W_sv_GW at 900 eV": 22.91}, "error_in_%": {"H and W at 400 eV": -15.4, "H and W_sv at 400 eV": 14.7, "H_h_GW and W_sv_GW at 900 eV": 0.0}}, {"distance_Å": 0.9, "all_electrons_eV": 12.52, "VASP_eV": {"H and W at 400 eV": 11.23, "H and W_sv at 400 eV": 14.08, "H_h_GW and W_sv_GW at 900 eV": 12.59}, "error_in_%": {"H and W at 400 eV": -10.3, "H and W_sv at 400 eV": 12.5, "H_h_GW and W_sv_GW at 900 eV": 0.6}}, {"distance_Å": 1.0, "all_electrons_eV": 6.055, "VASP_eV": {"H and W at 400 eV": 5.639, "H and W_sv at 400 eV": 6.63, "H_h_GW and W_sv_GW at 900 eV": 6.088}, "error_in_%": {"H and W at 400 eV": -6.9, "H and W_sv at 400 eV": 9.5, "H_h_GW and W_sv_GW at 900 eV": 0.5}}, {"distance_Å": 1.1, "all_electrons_eV": 1.944, "VASP_eV": {"H and W at 400 eV": 1.82, "H and W_sv at 400 eV": 2.114, "H_h_GW and W_sv_GW at 900 eV": 1.956}}, {"distance_Å": 1.2, "all_electrons_eV": -0.682, "VASP_eV": {"H and W at 400 eV": -0.718, "H and W_sv at 400 eV": -0.631, "H_h_GW and W_sv_GW at 900 eV": -0.674}}, {"distance_Å": 1.3, "all_electrons_eV": -2.328, "VASP_eV": {"H and W at 400 eV": -2.334, "H and W_sv at 400 eV": -2.297, "H_h_GW and W_sv_GW at 900 eV": -2.321}}, {"distance_Å": 1.4, "all_electrons_eV": -3.313, "VASP_eV": {"H and W at 400 eV": -3.304, "H and W_sv at 400 eV": -3.285, "H_h_GW and W_sv_GW at 900 eV": -3.306}}, {"distance_Å": 1.5, "all_electrons_eV": -3.848, "VASP_eV": {"H and W at 400 eV": -3.832, "H and W_sv at 400 eV": -3.822, "H_h_GW and W_sv_GW at 900 eV": -3.841}}, {"distance_Å": 1.6, "all_electrons_eV": -4.078, "VASP_eV": {"H and W at 400 eV": -4.058, "H and W_sv at 400 eV": -4.055, "H_h_GW and W_sv_GW at 900 eV": -4.069}}]}, "notes_on_the_results": {"doubts": ["At 0.45 Å a coupled-cluster amplitude is over 0.25, so one determinant describes the pair poorly, and MP2 and CCSD(T) are less sure there."]}, "run_times": ["a free atom's levels in PySCF, in r²SCAN and then Hartree–Fock, to choose its frozen core, 2 runs (1 atoms): 2 to 18 s each on 16 vCPUs (AMD EPYC).", "all-electron runs of a free atom in PySCF: a search of its configurations in r²SCAN, and then LDA, PBE0, ωB97M-V, Hartree–Fock, MP2 and CCSD(T), 2 runs (1 atoms): 9 to 309 s each on 16 vCPUs (AMD EPYC).", "all-electron runs of the pair at each distance in PySCF: a search of its configurations in r²SCAN, and then LDA, PBE0, ωB97M-V, Hartree–Fock, MP2 and CCSD(T) (2 atoms): 1,725 s on 32 vCPUs (AMD EPYC).", "a search of the pair's configurations, in all-electron Hartree–Fock in PySCF (2 atoms): 751 s on 16 vCPUs (AMD EPYC).", "all-electron runs of a free atom in PySCF, from each high-spin filling of its s and d orbitals: r²SCAN, LDA, PBE0, ωB97M-V, Hartree–Fock, MP2 and CCSD(T) (1 atoms): 292 s on 16 vCPUs (Intel Xeon).", "all-electron r²SCAN single points without spin in PySCF, of the pair and its atoms (2 atoms): 105 s on 16 vCPUs (Intel Xeon)."]}